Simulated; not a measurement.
{"formula": "BaLaPd4Sn2", "space_group": "P-6m2", "property": "surface energy and work function", "of": {"face": "(1 0 -1 0)", "terminations": ["BaPd2, with LaPd2 at 1.34 Å beneath it as cut", "2 Sn, with LaPd2 at 1.34 Å beneath it as cut"]}, "method": {"name": "r²SCAN on a slab", "program": "dft", "known_error": "In our r²SCAN tests, work functions were 0.2 eV too low on average and up to 0.7 (37 faces of 16 crystals), and five elements' mean surface energies within 21% of measurement; compounds' are untested."}, "notes": ["The surface stress is rough: in our test on one face of a metal, it went from 0.8 to 1.9 N/m with the mesh and the thickness.", "The cut breaks 12.4 Pd–Sn (2.72 to 2.74 Å), 8.3 Ba–Sn (3.84 Å), 4.1 Ba–Pd (3.50 Å), 4.1 La–Pd (3.26 Å), 4.1 La–Sn (3.63 Å) and 4.1 Pd–Pd (2.89 Å) bonds per nm², for the two new faces together.", "The slab's two sides differ, so its energy and stress are their means, and any pair of numbers is in the order of the terminations.", "The slab is bare and stoichiometric. A learned potential (PET-OMat) chose its cut and starting positions, from which r²SCAN relaxed it, with its middle held. A reconstruction may have been missed, and no other thickness was tried.", "The values leave out spin–orbit coupling."], "structure": {"cell": {"a": 4.636, "c": 10.417}, "sites": [["Ba", "1a", 0, 0, 0], ["La", "1d", "1/3", "2/3", 0.5], ["Pd", "2g", 0, 0, 0.3218], ["Pd", "2h", "1/3", "2/3", 0.216], ["Sn", "2i", "2/3", "1/3", 0.2648]], "relaxed_in": "r²SCAN", "starting_structure": "a calculated one from the Open Quantum Materials Database", "slab": {"atoms": 24, "thickness_A": 12.0, "surface_cell": {"a": 4.64, "b": 10.42, "gamma": 90.0}}}, "values": {"mean_surface_energy_J_per_m2": 1.05, "work_function_eV": [2.9, 4.45], "mean_tensile_surface_stress_averaged_over_directions_N_per_m": 0.5, "outer_atoms_move_out_from_slab_middle_A": [{"Ba": -0.13, "Pd": -0.33}, {"Sn": -0.07}]}, "ground_state": {"method": "r²SCAN", "program": "dft", "energy_above_hull_meV_per_atom": 38, "magnetic_order": "none"}, "notes_on_the_results": {"notes": ["Relaxing forms new Pd–Pd bonds of 2.83 Å in place of severed ones.", "Another cut of this face gives 1.05 J/m², as the mean of its two sides."]}, "run_times": {"this_property": ["The learned potential PET-OMat, first guess at the structure, which DFT may not use (8 atoms): 15 s on 4 vCPUs (AMD EPYC).", "The learned potential PET-OMat, screening and relaxations of candidate slabs, 3 runs (at most 112 atoms): from 49 s (1 face) to 4.0 min (12 faces) on 16 vCPUs (AMD EPYC), summing to 5.9 min.", "r²SCAN relaxation in a fixed cell, 6 runs (cell with vacuum): from 17 s (16 atoms, 64 k-points, 5 steps) to 4.1 min (48 atoms, 16 k-points, 5 steps) on 16 vCPUs, summing to 9.0 min.", "r²SCAN single point, 8 runs: from 14 s (16 atoms, 144 k-points, cell with vacuum) to 90 s (48 atoms, 36 k-points, cell with vacuum) on 16 vCPUs (AMD EPYC), summing to 6.8 min.", "r²SCAN single point, 3 runs (8 atoms): from 48 s (1,008 k-points) to 4.9 min (1,080 k-points) on 4 vCPUs (Intel Xeon), summing to 9.4 min.", "Together these used 6.4 vCPU-hours.", "These runs were for 6 cuts of its faces together."]}}